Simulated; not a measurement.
{"formula": "RbBeTiSe3", "space_group": "P2_1/m", "property": "plasma frequency and Fermi velocity", "method": {"name": "r²SCAN+rVV10", "program": "The DFT code and BoltzTraP2 26.3.1", "known_error": "In our tests on 28 metals, its plasma frequencies missed the measured ones by 13% in the median and were mostly too high, most of all in the magnets Fe and FeSn, at 1.7 and 2.6 times the measured."}, "notes": ["BoltzTraP2 interpolated the bands from 528 irreducible k-points. The sums over the Fermi surface are at 300 K, without spin–orbit coupling. The plasma frequency is Drude's, unscreened. All electrons are taken to have one mean free path λ, which isn't calculated. Correlations that make electrons heavier are left out.", "These are the figures of the magnetic order that is given, and can change much with that order.", "The remaining notes are on the crystal's structure and ground state.", "r²SCAN+rVV10 can give a metal moments that are too large, or that the real one lacks, and can choose the wrong order."], "caution": "Some of these results are doubtful; see the notes after them.", "values": {"plasma_frequency_eV": 0.72, "rms_fermi_velocity_1e5_m_per_s": 1.65, "resistivity_times_mean_free_path_1e-16_ohm_m2": 174, "lowest_plasma_frequency_eV": 0.17, "highest_plasma_frequency_eV": 1.14, "resistivity_times_mean_free_path_along_best_axis_1e-16_ohm_m2": 81.1, "resistivity_times_mean_free_path_along_worst_axis_1e-16_ohm_m2": null, "spin_polarisation_of_current_percent": 100}, "structure": {"cell": {"a": 9.122, "b": 3.729, "c": 9.365, "beta": 113.92}, "sites": [["Rb", "2e", 0.2049, 0.25, 0.2415], ["Be", "2e", 0.0823, 0.25, 0.6045], ["Ti", "2e", 0.6477, 0.25, 0.1239], ["Se", "2e", 0.1399, 0.25, 0.8565], ["Se", "2e", 0.5232, 0.25, 0.8293], ["Se", "2e", 0.8121, 0.25, 0.4569]], "relaxed_in": "r²SCAN+rVV10", "starting_structure": "a calculated one from the Alexandria database"}, "ground_state": {"method": "r²SCAN+rVV10", "program": "dft", "energy_above_hull_meV_per_atom": 8, "magnetic_order": "ferromagnetic", "kind_of_order_is_decided_in_this_method": false}, "notes_on_the_results": {"notes": ["The plasma frequency is 1.14 eV along b, 0.50 along [101] and 0.17 along [10−1], with a root mean square of 0.72.", "The resistivity times λ is 81.1 × 10⁻¹⁶ Ω m² along b, 224 along [101] and 2200 along [10−1], with a harmonic mean of 174. A product of over 999 isn't given as a value, since it is only rough, and the k-mesh's noise can make it far too low.", "The mean plasma frequency is 0.72 eV for the majority spin and 0.00 eV for the minority spin, which add in squares. In these sums the two spins have 0.18 and 0.00 states per eV and atom. With one relaxation time, the current's spin polarisation is 100%, in favour of the majority spin.", "A plasma frequency under 0.2 eV may be mostly the k-mesh's noise.", "In this method it has few carriers, whose number rests on a slight overlap of the bands, so these figures are only rough.", "The remaining notes are on the crystal's structure and ground state.", "The magnetic order is undecided, since the lowest states are too close to rank with confidence.", "The ground state's bands, in r²SCAN+rVV10, touch or overlap only slightly, and that functional can close a real gap."]}, "run_times": {"this_property": ["r²SCAN+rVV10 single point with band energies, 5 runs (12 atoms, 320 k-points, spin-polarised): from 57 s (bands at 528 k-points) to 86 s (bands at 208 k-points) on 16 vCPUs (Intel Xeon), summing to 6.1 min.", "BoltzTraP2, band interpolation and Boltzmann transport, 3 runs (12 atoms, 5 bands): from 4 s (72 irreducible k-points) to 4 s (528 irreducible k-points) on 4 vCPUs (AMD EPYC), summing to 12 s.", "Together these used 98 vCPU-minutes."]}}